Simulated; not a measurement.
{"material": "Hf(0001) on BN(110) (zinc blende structure)", "family": "metal films on ceramics with which they would react", "design": {"metal": "Hf(0001)", "substrate": "cBN(110)"}, "interface": "Hf(0001) on BN(110) (zinc blende structure)", "metal_structure": "hcp", "model": "A clean film on a clean face, at 0 K. It is strained to a common cell with at least six of its atoms to a layer, and never to a smaller one or a multiple of that, even where the two lattices match, so it usually meets the face at many different sites. The work of adhesion is the work to part them, or twice the metal's surface energy if that is less. The contact angle follows from it by the Young–Dupré equation.", "method": "r²SCAN+rVV10 with PAW at 450 eV, in the DFT code. The learned potential PET-MAD searched for the face's reconstruction and the film's placing, and DFT relaxed the lowest that it found, with the ceramic's lower half held and the film's outer layers rigid. There is no dipole correction. Each material's crystal and surface energy, and an insulator's band edges, were calculated once beforehand, and aren't among this design's timed runs.", "check_against_measurements": {"summary": "This method failed its check. On 45 pairs that would react, changes in the work of adhesion were 1.3 J/m² from those of liquid drops, mostly read at second hand, where 0.45 was allowed and predicting none gives 0.94. Under half of the large changes had the right sign. The drops' works were divided by 0.78, for temperature. A real drop lies on the products of its reaction, while this film lies on the unreacted crystal. The angle was not scored, and the height and any barrier are unchecked.", "properties": {}}, "work_of_adhesion_J_per_m2": 2.91, "work_to_part_J_per_m2": 2.91, "work_to_part_before_sides_relax_J_per_m2": 4.29, "work_to_part_by_PET_MAD_J_per_m2": 2.28, "given_back_as_sides_relax_J_per_m2": {"film": 0.2, "ceramic": 1.19}, "contact_angle_degrees": 70, "metal_surface_energy_J_per_m2": 2.17, "ceramic_surface_energy_mean_of_both_faces_J_per_m2": 3.31, "first_layer_above_highest_ceramic_atom_angstrom": 1.86, "first_layer_to_nearest_ceramic_atom": {"Hf–B": {"least_angstrom": 2.26, "mean_angstrom": 2.47, "film_atoms": 8, "film_atoms_near_the_least": 7, "near_means_within_angstrom": 0.35}, "Hf–N": {"least_angstrom": 2.12, "mean_angstrom": 2.28, "film_atoms": 8, "film_atoms_near_the_least": 7, "near_means_within_angstrom": 0.35}}, "in_the_top_angstrom_of_a_cell_of_the_bare_face": "1 N and 1 B", "area_angstrom2": 73.6, "film_principal_strains": [0.0512, -0.0045], "angle_as_laid_between_film_shortest_in_plane_bond_and_face_shortest_repeat_degrees": 15.8, "k_mesh": [3, 3, 1], "electron_barrier_with_HSE06_edges_eV": 3.07, "ceramic_HSE06_gap_on_its_mesh_eV": 5.8, "barrier_range_over_the_middle_atoms_eV": 0.37, "barrier_definition": "The bulk's HSE06 conduction edge, lined up on the electrostatic potential at the slab's middle atoms, less the slab's r²SCAN+rVV10 Fermi level. The range is the span of those atoms' line-ups. That span is between single sites of a thin, relaxed slab, and isn't the mean's error. In 173 test designs the innermost atoms alone moved the mean by at most about 0.25 eV.", "bulk_HSE06_and_r2SCAN_edges_seconds_on_16_CPUs": 7, "structure_relaxed_by_PET_MAD": {"cell_angstrom": [[-7.651, -3.607, 0.0], [5.101, -7.213, 0.0], [0.0, 0.0, 28.211]], "elements": ["B", "B", "B", "B", "B", "B", "B", "B", "N", "N", "N", "N", "N", "N", "N", "N", "B", "B", "B", "B", "B", "B", "B", "B", "N", "N", "N", "N", "N", "N", "N", "N", "B", "B", "B", "B", "B", "B", "B", "B", "N", "N", "N", "N", "N", "N", "N", "N", "B", "B", "B", "B", "B", "B", "B", "B", "N", "N", "N", "N", "N", "N", "N", "N", "B", "B", "B", "B", "B", "B", "B", "B", "N", "N", "N", "N", "N", "N", "N", "N", "B", "B", "B", "B", "B", "B", "B", "B", "N", "N", "N", "N", "N", "N", "N", "N", "B", "B", "B", "B", "B", "B", "B", "B", "N", "N", "N", "N", "N", "N", "N", "N", "Hf", "Hf", "Hf", "Hf", "Hf", "Hf", "Hf", "Hf", "Hf", "Hf", "Hf", "Hf", "Hf", "Hf", "Hf", "Hf", "Hf", "Hf", "Hf", "Hf", "Hf", "Hf", "Hf", "Hf", "Hf", "Hf", "Hf", "Hf", "Hf", "Hf", "Hf", "Hf"], "positions_angstrom": [[-3.825, -1.991, 5.712], [-1.275, -5.598, 5.712], [-1.275, -1.991, 5.712], [1.276, -5.598, 5.712], [1.276, -1.991, 5.712], [-1.275, -9.204, 5.712], [3.826, -5.598, 5.712], [-3.825, -5.598, 5.712], [-5.1, -2.654, 5.5], [-2.55, -6.26, 5.5], [-2.55, -2.654, 5.5], [0.0, -6.26, 5.5], [0.0, -2.654, 5.5], [-2.55, -9.867, 5.5], [2.551, -6.26, 5.5], [-5.1, -6.26, 5.5], [-5.1, -3.619, 6.72], [-2.55, -7.226, 6.72], [-2.55, -3.619, 6.72], [0.0, -7.226, 6.72], [0.0, -3.619, 6.72], [0.0, -0.013, 6.72], [2.55, -7.226, 6.72], [2.55, -3.619, 6.72], [1.275, -8.102, 6.745], [-1.275, -4.495, 6.745], [-1.275, -0.888, 6.745], [1.275, -4.495, 6.745], [-6.375, -4.495, 6.745], [-1.275, -8.102, 6.745], [-3.825, -8.102, 6.745], [-3.825, -4.495, 6.745], [-3.825, -1.813, 8.065], [-1.275, -5.42, 8.065], [-1.275, -1.813, 8.065], [1.275, -5.42, 8.065], [1.275, -1.813, 8.065], [-1.275, -9.027, 8.065], [3.826, -5.42, 8.065], [-3.825, -5.42, 8.065], [-5.1, -2.712, 8.053], [-2.55, -6.318, 8.053], [-2.55, -2.712, 8.053], [0.0, -6.318, 8.053], [0.0, -2.712, 8.053], [-2.55, -9.925, 8.053], [2.55, -6.318, 8.053], [-5.1, -6.318, 8.053], [-5.101, -3.607, 9.327], [-2.55, -7.213, 9.327], [-2.55, -3.607, 9.327], [0.0, -7.213, 9.327], [0.0, -3.607, 9.327], [0.0, 0.0, 9.327], [2.55, -7.213, 9.327], [2.55, -3.607, 9.327], [1.275, -8.115, 9.327], [-1.275, -4.508, 9.327], [-1.275, -0.902, 9.327], [1.275, -4.508, 9.327], [-6.376, -4.508, 9.327], [-1.275, -8.115, 9.327], [-3.826, -8.115, 9.327], [-3.826, -4.508, 9.327], [-3.82, -1.802, 10.593], [-1.279, -5.413, 10.592], [-1.271, -1.801, 10.6], [1.274, -5.416, 10.589], [1.278, -1.806, 10.582], [-1.281, -9.019, 10.586], [3.822, -5.412, 10.602], [-3.822, -5.413, 10.586], [-5.1, -2.699, 10.595], [-2.554, -6.314, 10.6], [-2.544, -2.7, 10.627], [-0.002, -6.312, 10.593], [0.002, -2.707, 10.622], [-2.555, -9.918, 10.606], [2.55, -6.312, 10.623], [-5.101, -6.315, 10.625], [-5.093, -3.592, 11.861], [-2.568, -7.233, 11.873], [-2.543, -3.607, 11.891], [-0.014, -7.234, 11.837], [0.007, -3.628, 11.892], [0.007, 0.015, 11.895], [2.552, -7.209, 11.907], [2.546, -3.637, 11.906], [1.286, -8.095, 11.885], [-1.279, -4.487, 11.912], [-1.267, -0.878, 11.914], [1.268, -4.512, 11.904], [-6.37, -4.48, 11.864], [-1.281, -8.11, 11.865], [-3.838, -8.117, 11.905], [-3.824, -4.47, 11.876], [-3.829, -1.835, 13.09], [-1.304, -5.519, 13.104], [-1.234, -1.871, 13.086], [1.233, -5.542, 13.05], [1.285, -1.891, 12.96], [-1.24, -9.064, 13.088], [3.831, -5.47, 13.145], [-3.842, -5.46, 13.021], [-5.068, -2.685, 13.092], [-2.589, -6.286, 13.072], [-2.531, -2.658, 13.251], [-0.036, -6.348, 13.068], [0.023, -2.68, 13.181], [-2.528, -9.887, 13.138], [2.535, -6.302, 13.223], [-5.102, -6.277, 13.178], [-0.268, -7.183, 15.043], [-2.353, -9.518, 15.23], [-1.074, -3.825, 15.052], [-3.266, -6.413, 15.143], [2.295, -5.037, 15.254], [2.778, -8.095, 15.137], [-4.269, -3.225, 15.072], [-6.32, -5.636, 15.267], [0.215, -5.309, 17.562], [-1.984, -7.622, 17.684], [-0.743, -2.159, 17.574], [-2.913, -4.424, 17.598], [-5.15, -6.73, 17.714], [3.432, -6.3, 17.691], [1.127, -8.471, 17.615], [-6.066, -3.589, 17.659], [-0.115, -7.22, 20.198], [-2.347, -9.474, 20.198], [-1.072, -4.064, 20.198], [-3.303, -6.318, 20.198], [2.116, -4.966, 20.198], [3.073, -8.121, 20.198], [-4.259, -3.162, 20.198], [-6.491, -5.416, 20.198], [0.31, -5.417, 22.711], [-1.922, -7.671, 22.711], [-0.646, -2.261, 22.711], [-2.878, -4.515, 22.711], [-5.11, -6.769, 22.711], [3.498, -6.318, 22.711], [1.266, -8.572, 22.711], [-6.066, -3.613, 22.711]]}, "structure_relaxed_by_DFT": {"cell_angstrom": [[-7.651, -3.607, 0.0], [5.101, -7.213, 0.0], [0.0, 0.0, 28.211]], "elements": ["B", "B", "B", "B", "B", "B", "B", "B", "N", "N", "N", "N", "N", "N", "N", "N", "B", "B", "B", "B", "B", "B", "B", "B", "N", "N", "N", "N", "N", "N", "N", "N", "B", "B", "B", "B", "B", "B", "B", "B", "N", "N", "N", "N", "N", "N", "N", "N", "B", "B", "B", "B", "B", "B", "B", "B", "N", "N", "N", "N", "N", "N", "N", "N", "B", "B", "B", "B", "B", "B", "B", "B", "N", "N", "N", "N", "N", "N", "N", "N", "B", "B", "B", "B", "B", "B", "B", "B", "N", "N", "N", "N", "N", "N", "N", "N", "B", "B", "B", "B", "B", "B", "B", "B", "N", "N", "N", "N", "N", "N", "N", "N", "Hf", "Hf", "Hf", "Hf", "Hf", "Hf", "Hf", "Hf", "Hf", "Hf", "Hf", "Hf", "Hf", "Hf", "Hf", "Hf", "Hf", "Hf", "Hf", "Hf", "Hf", "Hf", "Hf", "Hf", "Hf", "Hf", "Hf", "Hf", "Hf", "Hf", "Hf", "Hf"], "positions_angstrom": [[-3.825, -1.991, 5.712], [-1.275, -5.598, 5.712], [-1.275, -1.991, 5.712], [1.276, -5.598, 5.712], [1.276, -1.991, 5.712], [-1.275, -9.204, 5.712], [3.826, -5.598, 5.712], [-3.825, -5.598, 5.712], [-5.1, -2.654, 5.5], [-2.55, -6.26, 5.5], [-2.55, -2.654, 5.5], [0.0, -6.26, 5.5], [0.0, -2.654, 5.5], [-2.55, -9.867, 5.5], [2.551, -6.26, 5.5], [-5.1, -6.26, 5.5], [-5.1, -3.619, 6.72], [-2.55, -7.226, 6.72], [-2.55, -3.619, 6.72], [0.0, -7.226, 6.72], [0.0, -3.619, 6.72], [0.0, -0.013, 6.72], [2.55, -7.226, 6.72], [2.55, -3.619, 6.72], [1.275, -8.102, 6.745], [-1.275, -4.495, 6.745], [-1.275, -0.888, 6.745], [1.275, -4.495, 6.745], [-6.375, -4.495, 6.745], [-1.275, -8.102, 6.745], [-3.825, -8.102, 6.745], [-3.825, -4.495, 6.745], [-3.825, -1.813, 8.065], [-1.275, -5.42, 8.065], [-1.275, -1.813, 8.065], [1.275, -5.42, 8.065], [1.275, -1.813, 8.065], [-1.275, -9.027, 8.065], [3.826, -5.42, 8.065], [-3.825, -5.42, 8.065], [-5.1, -2.712, 8.053], [-2.55, -6.318, 8.053], [-2.55, -2.712, 8.053], [0.0, -6.318, 8.053], [0.0, -2.712, 8.053], [-2.55, -9.925, 8.053], [2.55, -6.318, 8.053], [-5.1, -6.318, 8.053], [-5.101, -3.607, 9.327], [-2.55, -7.213, 9.327], [-2.55, -3.607, 9.327], [0.0, -7.213, 9.327], [0.0, -3.607, 9.327], [0.0, 0.0, 9.327], [2.55, -7.213, 9.327], [2.55, -3.607, 9.327], [1.275, -8.115, 9.327], [-1.275, -4.508, 9.327], [-1.275, -0.902, 9.327], [1.275, -4.508, 9.327], [-6.376, -4.508, 9.327], [-1.275, -8.115, 9.327], [-3.826, -8.115, 9.327], [-3.826, -4.508, 9.327], [-3.822, -1.806, 10.6], [-1.285, -5.42, 10.611], [-1.271, -1.803, 10.601], [1.267, -5.423, 10.597], [1.281, -1.812, 10.583], [-1.279, -9.02, 10.607], [3.828, -5.415, 10.613], [-3.821, -5.419, 10.608], [-5.096, -2.703, 10.595], [-2.555, -6.318, 10.602], [-2.545, -2.702, 10.622], [-0.006, -6.315, 10.587], [0.001, -2.71, 10.61], [-2.55, -9.92, 10.606], [2.549, -6.31, 10.614], [-5.101, -6.322, 10.612], [-5.079, -3.596, 11.883], [-2.568, -7.238, 11.904], [-2.544, -3.619, 11.902], [-0.021, -7.233, 11.854], [-0.004, -3.64, 11.893], [0.017, 0.015, 11.91], [2.55, -7.202, 11.896], [2.546, -3.652, 11.912], [1.289, -8.094, 11.872], [-1.286, -4.497, 11.911], [-1.266, -0.874, 11.887], [1.259, -4.531, 11.898], [-6.367, -4.493, 11.86], [-1.277, -8.12, 11.876], [-3.832, -8.135, 11.902], [-3.826, -4.488, 11.893], [-3.815, -1.807, 13.088], [-1.329, -5.51, 13.178], [-1.231, -1.845, 13.062], [1.212, -5.546, 13.071], [1.271, -1.925, 12.918], [-1.212, -9.042, 13.142], [3.859, -5.48, 13.159], [-3.882, -5.437, 13.119], [-5.045, -2.688, 13.107], [-2.603, -6.314, 13.093], [-2.513, -2.63, 13.238], [-0.035, -6.354, 13.072], [0.007, -2.674, 13.161], [-2.515, -9.914, 13.161], [2.54, -6.294, 13.234], [-5.138, -6.332, 13.148], [-0.103, -7.247, 15.019], [-2.273, -9.402, 15.256], [-0.959, -3.784, 14.978], [-2.956, -6.15, 15.178], [2.441, -4.852, 15.136], [2.854, -8.01, 15.015], [-4.084, -3.253, 15.031], [-6.108, -5.517, 15.162], [0.363, -5.2, 17.422], [-1.813, -7.49, 17.62], [-0.614, -1.998, 17.487], [-2.739, -4.268, 17.557], [-4.992, -6.603, 17.578], [3.514, -6.22, 17.568], [1.284, -8.402, 17.518], [-5.876, -3.512, 17.552], [0.033, -7.136, 20.079], [-2.199, -9.39, 20.079], [-0.924, -3.98, 20.079], [-3.155, -6.234, 20.079], [2.264, -4.882, 20.079], [3.221, -8.038, 20.079], [-4.111, -3.078, 20.079], [-6.343, -5.332, 20.079], [0.458, -5.333, 22.592], [-1.774, -7.587, 22.592], [-0.498, -2.177, 22.592], [-2.73, -4.431, 22.592], [-4.962, -6.685, 22.592], [3.646, -6.234, 22.592], [1.414, -8.488, 22.592], [-5.918, -3.529, 22.592]]}, "notes_on_the_results": {"warnings": ["By PET-MAD's energies of known phases, these two would react, by 0.74 eV an atom. This is their contact before any new phase has grown."]}, "run_times": ["search of a film's placings with PET-MAD (144 atoms): 57 s on 16 vCPUs (Intel Xeon).", "r²SCAN+rVV10 relaxation of a slab, 5 runs (32 to 144 atoms): 75 to 643 s each on 16 vCPUs (AMD EPYC, Intel Xeon).", "r²SCAN+rVV10 levels of a slab (144 atoms): 80 s on 16 vCPUs (AMD EPYC)."]}